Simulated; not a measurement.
{"formula": "EuCu5", "space_group": "P6/mmm", "property": "optical response and colour of a metal", "method": {"name": "r²SCAN", "program": "dft", "known_error": "In our tests on 21 metals, its reflectance near 633 nm missed the measured one by 4 percentage points in the median, but by 19 to 28 in copper, TiN and AuAl₂, and in an earlier test by 38 in VN."}, "notes": ["The spectrum is that of independent particles, without local fields or spin–orbit coupling. The free electrons' damping isn't calculated, but taken as 0.1 eV. The transitions between bands are smeared by 0.1 eV, and their lifetimes, which would smooth peaks and dips, are left out.", "A reflectance is a flat surface's at normal incidence, and the colour is that of its mirror reflection in daylight. They and ε are means over polarisations. The film is free-standing and has that mean ε, and the sunlight is AM1.5G. The sphere is far smaller than the wavelength, and a value for a range is a mean over photon energy.", "r²SCAN puts the filled d bands of Cu too high, so any transitions from them begin too low, in a true metal by some tenths of an eV. These are the figures of the magnetic order that is given, and can change much with that order. The plasma energy and colour can be far off if the moments are false. r²SCAN misplaces the f levels of Eu, so the transitions from or to them are unreliable.", "The lowest plasmon is taken as the first energy at which ε₁ rises through zero with an ε₂ under 2, or under 5 if that zero is sharp.", "The remaining notes are on the crystal's structure and ground state.", "r²SCAN puts Eu's filled 4f levels too high, which narrows the gap of a compound of divalent Eu or closes it, and its volume can be 5% too small. It also binds trivalent Eu too weakly, by about 0.6 eV for each Eu atom beyond its usual error, in our test against measurement.", "r²SCAN can choose the wrong magnetic order in a metal."], "values": {"unscreened_plasma_energy_of_free_electrons_eV": 4.98, "least_unscreened_plasma_energy_over_polarisations_eV": 3.84, "polarisation_of_plasmon_and_onset": "along c", "lowest_plasmon_eV": null, "interband_onset_eV": null, "reflectance_percent": {"450 nm": 55, "550 nm": 60, "633 nm": 65, "650 nm": 67}, "permittivity_at_633_nm": {"ε1": -8.3, "ε2": 10}, "interband_ε2": {"0.5 eV": 111, "0.75 eV": 61, "1 eV": 34, "1.25 eV": 22, "1.5 eV": 16, "2 eV": 10, "3 eV": 7.6, "5 eV": 5.7}, "plasmonic_quality_−ε1/ε2_at_633_nm": 0.8, "colour_CIELAB": {"L*": 82, "a*": 1, "b*": 5, "C*": 5}, "sunlight_absorbed_by_an_opaque_piece_percent": 30, "daylight_through_a_10_nm_film_percent": 36, "width_of_hyperbolic_range_eV": 0.0, "absorption_of_a_small_sphere_in_water_um2_per_um3": {"400 to 700 nm": 26, "700 to 1350 nm": 3.7}, "mean_interband_ε2_from_800_to_2500_nm": 43}, "structure": {"cell": {"a": 5.113, "c": 4.014}, "sites": [["Eu", "1a", 0, 0, 0], ["Cu", "2c", "1/3", "2/3", 0], ["Cu", "3g", 0.5, 0, 0.5]], "relaxed_in": "r²SCAN", "starting_structure": "a calculated one from the Materials Project"}, "ground_state": {"method": "r²SCAN", "program": "dft", "energy_above_hull_meV_per_atom": 0, "magnetic_order": "ferromagnetic"}, "notes_on_the_results": {"notes": ["The free electrons' plasma energy is 4.98 eV (3.8 across c and 6.7 along c). The plasmon is given for light polarised along c, where the crystal conducts best. That polarisation's ε₁ first rises through zero at 7.39 eV, but with an ε₂ of 2.1 that is too damped to count as a plasmon. With such a loss a zero counts only if its width is under a fifth of its energy, and this one's width is 4.59 eV. That polarisation has no plasmon up to 23 eV.", "For light polarised along c, the ε₂ of the transitions between bands is already over 1 at 0.3 eV, the lowest energy that is looked at, so no onset is given.", "At 633 nm, by axis, ε is −7.3 + 12i across c and −10 + 7.7i along c. Depending on the polarisation, it reflects 61% across c and 72% along c, a contrast of 12 points by the unrounded values.", "The absorption of a small sphere of it in water has no strong, clear peak between 0.5 and 5 eV, but rises to 79 μm² per μm³ by 5 eV. The sphere's plasmon needs ε₁ near −3.5 and a small ε₂.", "From 7.39 eV to 8 eV, the highest that is looked at, ε₁ is negative for one polarisation and positive for another. But to count as hyperbolic it has to be larger in size than ε₂ in both, and no such range is 0.05 eV wide. Within that stretch it comes nearest at 7.92 eV, where ε is −0.55 + 2.8i across c and 0.20 + 2.2i along c."]}, "run_times": {"this_property": ["r²SCAN single point with independent-particle optics (6 atoms, 1,600 k-points, 41 empty bands, spin-polarised): 28 min on 4 vCPUs (AMD EPYC)."]}}